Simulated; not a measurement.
{"formula": "ZrFePd6", "space_group": "P4/mmm", "property": "magnetic ground state among collinear orders", "method": {"name": "r²SCAN", "program": "dft", "known_error": "On metals of V to Ni other than oxides and halides in our tests, it told rightly whether a magnet has a net moment or is an antiferromagnet in 82 of 96, made strong magnets' net moments 14% too large on average, and gave moments to 13 of 22 that have no magnetic order. Its competing phases and elements may have used any of our builds. Put on one zero, their energies agreed within 0.13 meV per atom in nine of ten, but about one magnetic run in fifty ended in another state."}, "notes": ["The moments are spins alone, and a site's is that within a sphere whose radius is about 0.4 of its atom's shortest bond.", "A label such as Pd1 counts that element's sites, in the structure's order.", "Moments that are too large can reverse the polarisation's sign, as they do in iron.", "In our tests r²SCAN made most magnetic metals' net moments too large, a few by over half. A weak moment can be several times too large, and even a large one may not be real."], "caution": "Some of these results are doubtful; see the notes after them.", "structure": {"cell": {"a": 3.943, "c": 7.833}, "sites": [["Zr", "1a", 0, 0, 0], ["Fe", "1b", 0, 0, 0.5], ["Pd", "1c", 0.5, 0.5, 0], ["Pd", "1d", 0.5, 0.5, 0.5], ["Pd", "4i", 0, 0.5, 0.2575]], "relaxed_in": "r²SCAN", "starting_structure": "a calculated one from the Alexandria database"}, "values": {"magnetic_order": "ferromagnetic", "kind_of_order_is_decided_in_this_method": true, "net_moment_μB_per_formula_unit": 4.5, "magnetisation_T": 0.43, "site_moments_μB": {"Fe": 3.67, "Pd1": 0.06, "Pd2": 0.26, "Pd3": 0.15}, "spin_polarisation_at_fermi_level_percent": -11, "list_of_orders": [{"order": "parallel spins", "energy_meV_per_magnetic_atom": 0}, {"order": "spins opposed in half of the Fe–Fe pairs at 3.95 Å and none at 7.82 Å", "energy_meV_per_magnetic_atom": 13.6}, {"order": "spins opposed in 1/4 of the Fe–Fe pairs at 3.95 Å and none at 7.82 Å", "energy_meV_per_magnetic_atom": 22}, {"order": "spins opposed in half of the Fe–Fe pairs at 3.95 Å and all at 7.82 Å", "energy_meV_per_magnetic_atom": 25}, {"order": "spins opposed in all of the Fe–Fe pairs at 3.95 Å and none at 7.82 Å", "energy_meV_per_magnetic_atom": 31}]}, "ground_state": {"method": "r²SCAN", "program": "dft", "energy_above_hull_meV_per_atom": 0}, "notes_on_the_results": {"notes": ["By their coarse meshes of k-points, the list's energies can be several meV off.", "The polarisation is averaged over about 0.1 eV, and is negative since it favours the minority spin.", "This is the lowest state found from eight collinear starts. The list's distances and energies, per Fe, are from rougher runs with fewer k-points, on the structure relaxed from parallel spins. With the two compared states relaxed and with the full k-points, the best other state lies 15.1 meV per Fe higher. The list leaves out further states, from +34 up."]}}